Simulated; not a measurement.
{"formula": "Hf2TiNi2", "space_group": "P4/mbm", "property": "relaxed structure and formation energy", "method": {"name": "r²SCAN", "program": "dft", "known_error": "On alloys and other crystals with few anions or none in our tests, it missed measured formation enthalpies by 0.05 eV per atom and volumes by 1.5% on average. Its competing phases and elements may have used any of our builds. Put on one zero, their energies agreed within 0.13 meV per atom in nine of ten, but about one magnetic run in fifty ended in another state."}, "notes": ["A learned potential took the relaxation's first steps, and DFT finished it. No distortion of lower symmetry was looked for, except any that an order of spins or orbitals brings, so the crystal may be unstable against one.", "The values with spin–orbit coupling rest on a further run, with no atom moved. All the others leave it out.", "The hull is built from a list of measured and predicted phases of these elements, in the same method. Most of those were relaxed by a learned potential and then loosely by DFT, which in a few left the potential's cell as it was.", "In our tests the cohesive energies of 22 transition metals missed by 0.4 eV per atom on average, and a compound carries its elements' errors in proportion.", "The states at the Fermi level are averaged over about 0.1 eV.", "The formation energy is relative to hcp Hf, ω-Ti (lower in r²SCAN than its usual form) and ferromagnetic fcc Ni.", "Our list of phases has no other structure of this formula, so none was compared."], "values": {"formation_energy_eV_per_atom": -0.327, "energy_above_hull_meV_per_atom": 73, "cohesive_energy_eV_per_atom": 5.67, "band_gap_eV": 0.0, "states_at_fermi_level_per_eV_per_atom": 0.97, "unenhanced_sommerfeld_coefficient_mJ_per_K2_per_mol_of_atoms": 2.3, "density_g_per_cm3": 10.64, "volume_Å3_per_atom": 16.31, "magnetic_order": "none", "formation_energy_with_spin_orbit_eV_per_atom": -0.335, "band_gap_with_spin_orbit_eV": 0.0, "states_at_fermi_level_with_spin_orbit_per_eV_per_atom": 0.97, "dimensions_of_bonding": 3, "is_polar": false, "nearest_neighbours_Å": {"Ni–Ni": 2.56, "Hf–Ni": 2.61, "Ti–Ni": 2.82}, "neighbours": {"Hf": "6 Ni (2 at 2.61 and 4 at 2.67 Å), 4 Ti at 3.10 Å and 2 Hf at 3.19 Å", "Ti": "4 Ni at 2.82 Å, 8 Hf at 3.10 Å and 2 Ti at 3.19 Å", "Ni": "1 Ni at 2.56 Å, 6 Hf (2 at 2.61 and 4 at 2.67 Å) and 2 Ti at 2.82 Å"}, "lowest_mixture_of_other_formulas": [{"formula": "HfNi", "space_group": "Cmcm", "share_of_atoms": 0.8, "formation_energy_eV_per_atom": -0.5, "structure_is_from": "the Materials Project"}, {"formula": "Ti", "share_of_atoms": 0.2}], "energy_above_that_mixture_meV_per_atom": 73}, "structure": {"cell": {"a": 7.148, "c": 3.191}, "sites": [["Hf", "4g", 0.1695, 0.6695, 0], ["Ti", "2b", 0, 0, 0.5], ["Ni", "4h", 0.3734, 0.8734, 0.5]], "relaxed_in": "r²SCAN", "before_relaxation": {"source": "a calculated one from the Alexandria database", "space_group": "P4/mbm", "cell": {"a": 7.176, "c": 3.218}, "sites": [["Hf", "4g", 0.1703, 0.6703, 0], ["Ti", "2b", 0, 0, 0.5], ["Ni", "4h", 0.3739, 0.8739, 0.5]]}}, "notes_on_the_results": {"notes": ["No lower state came from starting with parallel or opposed spins."]}, "run_times": {"relaxation_and_ground_state": ["The learned potential PET-OMat, first guess at the structure, which DFT may not use (10 atoms): 9 s on 4 vCPUs (AMD EPYC).", "r²SCAN single point, 12 runs: from 13 s (10 atoms, 192 k-points, light settings) to 89 s (20 atoms, 96 k-points, spin-polarised, light settings) on 4 vCPUs (Intel Xeon), summing to 7.8 min.", "r²SCAN single point, 4 runs (spin-polarised, light settings): from 10 s to 33 s (both of those: 10 atoms, 192 k-points) on 16 vCPUs, summing to 87 s.", "r²SCAN relaxation (10 atoms, 224 k-points, 5 steps): 28 s on 4 vCPUs (Intel Xeon).", "r²SCAN single point with band energies (10 atoms, 256 k-points, bands at 158 k-points): 7 s on 16 vCPUs (AMD EPYC).", "r²SCAN single point with density of states (10 atoms, 108 k-points, 864-point k-mesh for the density of states): 35 s on 4 vCPUs (Intel Xeon).", "r²SCAN+SOC single point with density of states (10 atoms, 108 k-points, 864-point k-mesh for the density of states): 17 s on 16 vCPUs (AMD EPYC).", "Together these used 66 vCPU-minutes."]}}